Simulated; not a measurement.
{"formula": "CaCo(AsO4)F", "space_group": "C2/c", "property": "magnetic ground state among collinear orders", "method": {"name": "r²SCAN+U (U = 2.3 eV on Co)", "program": "dft", "known_error": "On oxides and halides with a U in our tests, it told rightly whether a magnet has a net moment or is an antiferromagnet in 158 of 184, missed measured ordered moments by 0.3 μB on average, and gave an order to 10 of 11 that really have none. Its competing phases and elements may have used any of our builds. Put on one zero, their energies agreed within 0.13 meV per atom in nine of ten, but about one magnetic run in fifty ended in another state."}, "notes": ["The moments are spins alone, and a site's is that within a sphere whose radius is about 0.4 of its atom's shortest bond.", "In our tests on oxides, the gap in r²SCAN with a U missed measured ones by 0.5 eV on average, and was about as often too wide as too narrow."], "caution": "Some of these results are doubtful; see the notes after them.", "structure": {"cell": {"a": 6.726, "b": 9.038, "c": 7.147, "beta": 114.42}, "sites": [["Ca", "4e", 0, 0.3366, 0.25], ["Co", "4a", 0, 0, 0], ["As", "4e", 0, 0.6808, 0.25], ["O", "8f", 0.116, 0.2157, 0.6241], ["O", "8f", 0.1771, 0.4367, 0.9254], ["F", "4e", 0, 0.0918, 0.25]], "relaxed_in": "r²SCAN+U (U = 2.3 eV on Co)", "starting_structure": "a calculated one from the Open Quantum Materials Database"}, "values": {"magnetic_order": "antiferromagnetic", "kind_of_order_is_decided_in_this_method": true, "net_moment_μB_per_formula_unit": 0.0, "site_moments_μB": {"Co": [2.59, -2.59]}, "list_of_orders": [{"order": "the ground state's order (spins opposed in all of the Co–Co pairs at 3.57 Å and all at 5.63 Å)", "energy_meV_per_magnetic_atom": -8.9}, {"order": "spins opposed in all of the Co–Co pairs at 3.57 Å and half at 5.63 Å", "energy_meV_per_magnetic_atom": -7.2}, {"order": "spins opposed in all of the Co–Co pairs at 3.57 Å and none at 5.63 Å", "energy_meV_per_magnetic_atom": -7.0}, {"order": "spins opposed in half of the Co–Co pairs at 3.57 Å and all at 5.63 Å", "energy_meV_per_magnetic_atom": -5.3}, {"order": "parallel spins", "energy_meV_per_magnetic_atom": 0}]}, "ground_state": {"method": "r²SCAN+U", "program": "dft", "energy_above_hull_meV_per_atom": 0}, "notes_on_the_results": {"notes": ["By their coarse meshes of k-points, the list's energies can be several meV off.", "Spins are opposed in all of the Co–Co pairs at 3.57 Å. The spins form alternating (1 0 −1) layers, 2.9 Å apart.", "This is the lowest state found from ten collinear starts. The list's distances and energies, per Co, are from rougher runs with fewer k-points, on the structure relaxed from parallel spins. With the full k-points, and relaxed only where that promised a gain, this state lies 8.9 meV per Co below parallel spins. Relaxing this order promised next to no gain, so its structure is the one to which the parallel start relaxed. The list leaves out further states, from −4.4 up.", "The electrons with a U may settle in several states, and this is the lowest that a search found in this cell."]}}